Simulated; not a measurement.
{"material": "Cu₃Au(111) on GaN(10−10) (wurtzite structure)", "family": "metal films on covalent crystals", "design": {"metal": "Cu3Au(111)", "substrate": "GaN(10-10)"}, "interface": "Cu₃Au(111) on GaN(10−10) (wurtzite structure)", "metal_structure": "L1₂", "model": "A clean film on a clean face, at 0 K. It is strained to a common cell with at least six of its atoms to a layer, and never to a smaller one or a multiple of that, even where the two lattices match, so it usually meets the face at many different sites. The work of adhesion is the work to part them, or twice the metal's surface energy if that is less. The contact angle follows from it by the Young–Dupré equation.", "method": "r²SCAN+rVV10 with PAW at 450 eV, in the DFT code. The learned potential PET-MAD searched for the face's reconstruction and the film's placing, and DFT relaxed the lowest that it found, with the ceramic's lower half held and the film's outer layers rigid. There is no dipole correction. Each material's crystal and surface energy, and an insulator's band edges, were calculated once beforehand, and aren't among this design's timed runs.", "check_against_measurements": {"summary": "This method failed its check. The work of adhesion was compared with published wetting, mostly read at second hand. Nearly all is of liquid drops, whose works were divided by 0.78, the median ratio of the liquids' measured tensions to the calculated surface energies. On 27 pairs, changes were 0.65 J/m² off, where 0.45 was allowed and predicting none gives 0.61, and the values were 0.7 J/m² too high on average, perhaps because the measured faces were oxidised. Changes of metal on one crystal were 0.44 off, against 0.70, and changes of crystal 0.92, against 0.36. The angle was not scored, and the height and the barrier are unchecked. Only six of the listed crystals were compared, and no film of Sb, Bi or a compound.", "properties": {}}, "warnings": ["The film is perfectly ordered, and none of its elements is let gather at a face. Its contact angle is only formal."], "work_of_adhesion_J_per_m2": 1.8, "work_to_part_J_per_m2": 1.8, "work_to_part_before_sides_relax_J_per_m2": 2.45, "work_to_part_by_PET_MAD_J_per_m2": 1.43, "given_back_as_sides_relax_J_per_m2": {"film": 0.24, "ceramic": 0.41}, "contact_angle_degrees": 84, "metal_surface_energy_J_per_m2": 1.63, "ceramic_surface_energy_mean_of_both_faces_J_per_m2": 2.07, "first_layer_above_highest_ceramic_atom_angstrom": 2.11, "first_layer_to_nearest_ceramic_atom": {"Au–Ga": {"least_angstrom": 2.55, "mean_angstrom": 2.75, "film_atoms": 2, "film_atoms_near_the_least": 1, "near_means_within_angstrom": 0.35}, "Au–N": {"least_angstrom": 2.88, "mean_angstrom": 2.97, "film_atoms": 2, "film_atoms_near_the_least": 2, "near_means_within_angstrom": 0.35}, "Cu–Ga": {"least_angstrom": 2.44, "mean_angstrom": 2.73, "film_atoms": 6, "film_atoms_near_the_least": 3, "near_means_within_angstrom": 0.35}, "Cu–N": {"least_angstrom": 2.05, "mean_angstrom": 2.62, "film_atoms": 6, "film_atoms_near_the_least": 3, "near_means_within_angstrom": 0.35}}, "in_the_top_angstrom_of_a_cell_of_the_bare_face": "2 N and 2 Ga", "area_angstrom2": 49.3, "film_principal_strains": [0.0469, -0.0157], "angle_as_laid_between_film_shortest_in_plane_bond_and_face_shortest_repeat_degrees": 28.5, "k_mesh": [5, 3, 1], "electron_barrier_with_HSE06_edges_eV": 1.53, "ceramic_HSE06_gap_on_its_mesh_eV": 3.25, "barrier_range_over_the_middle_atoms_eV": 0.41, "barrier_definition": "The bulk's HSE06 conduction edge, lined up on the electrostatic potential at the slab's middle atoms, less the slab's r²SCAN+rVV10 Fermi level. The range is the span of those atoms' line-ups. That span is between single sites of a thin, relaxed slab, and isn't the mean's error. In 173 test designs the innermost atoms alone moved the mean by at most about 0.25 eV.", "bulk_HSE06_and_r2SCAN_edges_seconds_on_16_CPUs": 12, "crystals": ["Cu₃Au is indexed in Pm-3m, with a = 3.716 Å, as DFT relaxed it. It started from the Crystallography Open Database's entry 9013496, which PET-MAD relaxed first."], "structure_relaxed_by_PET_MAD": {"cell_angstrom": [[0.0, 5.173, 0.0], [-9.529, 0.0, 0.0], [0.0, 0.0, 25.975]], "elements": ["Ga", "Ga", "Ga", "N", "N", "N", "Ga", "Ga", "Ga", "N", "N", "N", "Ga", "Ga", "Ga", "N", "N", "N", "Ga", "Ga", "Ga", "N", "N", "N", "Ga", "Ga", "Ga", "N", "N", "N", "Ga", "Ga", "Ga", "N", "N", "N", "Cu", "Cu", "Cu", "Cu", "Cu", "Cu", "Au", "Au", "Cu", "Cu", "Cu", "Cu", "Cu", "Cu", "Au", "Au", "Cu", "Cu", "Cu", "Cu", "Cu", "Cu", "Au", "Au", "Cu", "Cu", "Cu", "Cu", "Cu", "Cu", "Au", "Au"], "positions_angstrom": [[-6.354, 0.158, 5.717], [-3.177, 0.158, 5.717], [-0.001, 0.158, 5.717], [-6.354, 1.953, 5.5], [-3.178, 1.953, 5.5], [-0.002, 1.953, 5.5], [-4.766, 2.57, 6.298], [-1.59, 2.57, 6.298], [-7.942, 2.57, 6.298], [-4.765, 4.512, 6.34], [-1.589, 4.512, 6.34], [-7.942, 4.512, 6.34], [-4.764, 0.008, 8.232], [-1.588, 0.008, 8.232], [-7.941, 0.008, 8.232], [-4.764, 1.957, 8.232], [-1.588, 1.957, 8.232], [-7.941, 1.957, 8.232], [-6.352, 2.587, 9.12], [-3.181, 2.586, 9.105], [0.004, 2.587, 9.101], [-6.353, 4.543, 9.146], [-3.175, 4.534, 9.115], [-0.002, 4.534, 9.113], [-6.351, 5.184, 11.035], [-3.166, 5.161, 10.989], [-0.018, 5.168, 10.981], [-6.359, 1.959, 10.996], [-3.197, 1.933, 10.96], [0.018, 1.939, 10.956], [-4.768, 2.619, 11.873], [-1.589, 2.58, 11.78], [-7.944, 2.636, 11.864], [-4.737, 4.548, 11.901], [-1.588, 4.492, 11.863], [-7.975, 4.569, 11.905], [-4.069, 7.54, 14.231], [-8.54, 5.206, 13.792], [-6.288, 6.386, 14.117], [-11.08, 4.055, 13.869], [-4.158, 5.071, 13.823], [-8.82, 7.778, 14.202], [-6.394, 3.732, 14.174], [-11.142, 6.585, 14.086], [-5.472, 5.132, 16.192], [-10.301, 7.715, 16.245], [-7.91, 3.822, 16.245], [-3.095, 6.416, 16.238], [-5.52, 7.728, 16.286], [-10.232, 5.094, 16.096], [-7.91, 6.376, 16.186], [-3.086, 3.874, 16.111], [-7.044, 7.713, 18.33], [-11.808, 5.127, 18.33], [-4.662, 3.834, 18.33], [-9.426, 6.42, 18.33], [-7.044, 5.127, 18.33], [-11.808, 7.713, 18.33], [-4.662, 6.42, 18.33], [-9.426, 3.834, 18.33], [-3.867, 7.713, 20.475], [-8.632, 5.127, 20.475], [-6.25, 6.42, 20.475], [-11.014, 3.834, 20.475], [-3.867, 5.127, 20.475], [-8.632, 7.713, 20.475], [-6.25, 3.834, 20.475], [-11.014, 6.42, 20.475]]}, "structure_relaxed_by_DFT": {"cell_angstrom": [[0.0, 5.173, 0.0], [-9.529, 0.0, 0.0], [0.0, 0.0, 25.975]], "elements": ["Ga", "Ga", "Ga", "N", "N", "N", "Ga", "Ga", "Ga", "N", "N", "N", "Ga", "Ga", "Ga", "N", "N", "N", "Ga", "Ga", "Ga", "N", "N", "N", "Ga", "Ga", "Ga", "N", "N", "N", "Ga", "Ga", "Ga", "N", "N", "N", "Cu", "Cu", "Cu", "Cu", "Cu", "Cu", "Au", "Au", "Cu", "Cu", "Cu", "Cu", "Cu", "Cu", "Au", "Au", "Cu", "Cu", "Cu", "Cu", "Cu", "Cu", "Au", "Au", "Cu", "Cu", "Cu", "Cu", "Cu", "Cu", "Au", "Au"], "positions_angstrom": [[-6.354, 0.158, 5.717], [-3.177, 0.158, 5.717], [-0.001, 0.158, 5.717], [-6.354, 1.953, 5.5], [-3.178, 1.953, 5.5], [-0.002, 1.953, 5.5], [-4.766, 2.57, 6.298], [-1.59, 2.57, 6.298], [-7.942, 2.57, 6.298], [-4.765, 4.512, 6.34], [-1.589, 4.512, 6.34], [-7.942, 4.512, 6.34], [-4.764, 0.008, 8.232], [-1.588, 0.008, 8.232], [-7.941, 0.008, 8.232], [-4.764, 1.957, 8.232], [-1.588, 1.957, 8.232], [-7.941, 1.957, 8.232], [-6.353, 2.584, 9.122], [-3.181, 2.584, 9.106], [0.004, 2.584, 9.101], [-6.353, 4.539, 9.135], [-3.175, 4.531, 9.105], [-0.001, 4.531, 9.105], [-6.35, 5.179, 11.019], [-3.167, 5.159, 10.98], [-0.017, 5.163, 10.974], [-6.36, 1.952, 10.982], [-3.198, 1.927, 10.943], [0.018, 1.93, 10.939], [-4.77, 2.601, 11.884], [-1.59, 2.564, 11.778], [-7.946, 2.618, 11.876], [-4.738, 4.534, 11.864], [-1.589, 4.475, 11.829], [-7.97, 4.556, 11.873], [-4.078, 7.522, 14.205], [-8.523, 5.216, 13.74], [-6.287, 6.384, 14.064], [-11.059, 4.055, 13.838], [-4.159, 5.04, 13.768], [-8.84, 7.778, 14.177], [-6.399, 3.728, 14.139], [-11.156, 6.574, 14.048], [-5.462, 5.144, 16.124], [-10.3, 7.707, 16.196], [-7.912, 3.816, 16.19], [-3.085, 6.422, 16.191], [-5.515, 7.734, 16.236], [-10.227, 5.089, 16.041], [-7.9, 6.368, 16.124], [-3.096, 3.882, 16.044], [-7.039, 7.714, 18.254], [-11.804, 5.127, 18.254], [-4.657, 3.834, 18.254], [-9.421, 6.42, 18.254], [-7.039, 5.127, 18.254], [-11.804, 7.714, 18.254], [-4.657, 6.42, 18.254], [-9.421, 3.834, 18.254], [-3.863, 7.714, 20.399], [-8.627, 5.127, 20.399], [-6.245, 6.42, 20.399], [-11.01, 3.834, 20.399], [-3.863, 5.127, 20.399], [-8.627, 7.714, 20.399], [-6.245, 3.834, 20.399], [-11.01, 6.42, 20.399]]}, "run_times": ["search of a film's placings with PET-MAD (68 atoms): 45 s on 16 vCPUs (Intel Xeon).", "r²SCAN+rVV10 relaxation of a slab, 5 runs (32 to 68 atoms): 30 to 181 s each on 16 vCPUs (AMD EPYC, Intel Xeon).", "r²SCAN+rVV10 levels of a slab (68 atoms): 47 s on 16 vCPUs (AMD EPYC)."]}